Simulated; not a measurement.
{"formula": "GaAlO3", "space_group": "R32", "property": "relaxed structure and formation energy", "method": {"name": "r²SCAN", "program": "dft", "known_error": "On oxides and halides in our tests, it missed measured formation enthalpies by 0.07 eV per atom and volumes by 1% on average. Its competing phases and elements may have used one too. Put on one zero, their energies agreed within 0.13 meV per atom in nine of ten, but about one magnetic run in fifty ended in another state."}, "notes": ["A learned potential took the relaxation's first steps, and DFT finished it. No distortion of lower symmetry was looked for, except any that an order of spins or orbitals brings, so the crystal may be unstable against one.", "The hull is built from a list of measured and predicted phases of these elements, in the same method. Most of those were relaxed by a learned potential and then loosely by DFT, which in a few left the potential's cell as it was.", "A label such as O1 counts that element's sites, in the structure's order.", "The formation energy is relative to α-Ga, fcc Al and O₂ molecules.", "The gap in r²SCAN is typically 20 to 30% too narrow, by our tests."], "structure": {"cell": {"a": 4.876, "c": 13.212}, "sites": [["Ga", "6c", 0, 0, 0.1043], ["Al", "6c", 0, 0, 0.3971], ["O", "9d", 0.3165, 0, 0], ["O", "9e", 0.7055, 0, 0.5]], "relaxed_in": "r²SCAN", "before_relaxation": {"source": "an ordered model of a disordered alloy, made by putting other elements into a structure from the Materials Project or the Crystallography Open Database and relaxing it with the learned potential PET-OMat", "space_group": "R32", "cell": {"a": 4.941, "c": 13.361}, "sites": [["Ga", "6c", 0, 0, 0.1048], ["Al", "6c", 0, 0, 0.3967], ["O", "9d", 0.3178, 0, 0], ["O", "9e", 0.707, 0, 0.5]]}}, "values": {"formation_energy_eV_per_atom": -2.677, "energy_above_hull_meV_per_atom": 20, "cohesive_energy_eV_per_atom": 5.67, "band_gap_eV": 4.96, "gap_is_direct": false, "least_direct_gap_eV": 5.1, "density_g_per_cm3": 5.3, "volume_Å3_per_atom": 9.07, "magnetic_order": "none", "dimensions_of_bonding": 3, "is_polar": false, "nearest_neighbours_Å": {"Al–O": 1.87, "Ga–O": 1.91}, "neighbours": {"Ga": "6 O (3 at 1.91 and 3 at 2.07 Å) [GaO₆ octahedron, angles 80 to 103°]", "Al": "6 O (3 at 1.87 and 3 at 1.98 Å) [AlO₆ octahedron, angles 78 to 101°]", "O1": "2 Al at 1.87 Å (123° apart) and 2 Ga at 2.07 Å", "O2": "2 Ga at 1.91 Å and 2 Al at 1.98 Å"}, "shortest_distances_of_other_pairs_Å": {"Al–Al": 2.72, "Ga–Ga": 2.76, "Ga–Al": 2.87}, "lowest_mixture_of_other_formulas": [{"formula": "Al2O3", "space_group": "R-3c", "share_of_atoms": 0.5, "formation_energy_eV_per_atom": -3.308, "structure_is_from": "the Materials Project"}, {"formula": "Ga2O3", "space_group": "C2/m", "share_of_atoms": 0.5, "formation_energy_eV_per_atom": -2.087, "structure_is_from": "the Materials Project"}], "energy_above_that_mixture_meV_per_atom": 20}, "measured": ["Measured on AlGaO3 (alloy, R-3c): band gap 6.45 eV (film, XPS energy-loss onset)."], "notes_on_the_results": {"notes": ["Through its 6 O, Ga shares a face with 1 Ga, edges with 3 Al, and corners with 3 Ga (Ga–O–Ga 117°) and 6 Al. Through its 6 O, Al shares a face with 1 Al, edges with 3 Ga, and corners with 6 Ga and 3 Al (Al–O–Al 123°).", "Another structure of this formula, one from the Materials Project in space group Pna2_1, lies 6 meV per atom above the crystal.", "No moments survive from a start with parallel spins.", "The band gap is indirect, from a point near k = (0.14, 0.14, 0) to Γ. The least direct gap lies at Γ. Here k is in the reciprocal axes of the conventional cell."]}, "run_times": {"relaxation_and_ground_state": ["The learned potential PET-MAD, first guess at the structure, which DFT may not use (10 atoms): 13 s on 4 vCPUs (Intel Xeon).", "r²SCAN single point, 2 runs (10 atoms): 7 s (100 k-points, spin-polarised) and 8 s (432 k-points) on 4 vCPUs (Intel Xeon 6975P-C).", "r²SCAN relaxation (10 atoms, 100 k-points, 6 steps): 7 s on 4 vCPUs (Intel Xeon 6975P-C).", "r²SCAN single point with band energies, 3 runs (10 atoms, 100 k-points): from 4 s (bands at 8 k-points) to 6 s (bands at 102 k-points) on 4 vCPUs, summing to 15 s.", "Together these used 3.3 vCPU-minutes."]}}